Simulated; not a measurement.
{"formula": "Ba5Au2O8", "space_group": "I4/mmm", "property": "Seebeck coefficient against doping and temperature", "of": {"carriers": "holes"}, "method": {"name": "Boltzmann equation at a constant relaxation time, on r²SCAN's bands with spin–orbit coupling", "program": "The DFT code and BoltzTraP2 26.3.1", "known_error": "In our only tests with gaps over 1 eV in r²SCAN, on three oxides and TiCoSb, whose gaps reach 2.2 eV, it fell short of all 14 measured coefficients, typically by a third."}, "notes": ["BoltzTraP2 interpolated the bands from 67 k-points that symmetry leaves distinct, and misses further points near the edges by about 1 meV.", "Each mass is that of one parabolic band with as many holes and the same conductivity or Seebeck coefficient.", "The values without an axis are for grains of all orientations side by side.", "While one sign of carrier conducts, the coefficient depends on how the relaxation time changes with energy, and not on its length. The second set of values has scattering in proportion to the density of states, which in doped crystals missed measurements by more, nearly always falling short, and sometimes had the wrong sign.", "Doping only moves the Fermi level in the static crystal's bands, which is crude at 10²¹ per cm³. Phonon drag and polarons are left out, and whether the crystal can be so doped or so heated isn't calculated.", "The remaining notes are on the crystal's structure and ground state.", "In our tests on compounds of Rh, Ir, Pd, Pt or Au with oxygen or a halogen, the gap in r²SCAN was typically 30 to 50% narrower than HSE06's, which may itself be too wide."], "caution": "Some of these results are doubtful; see the notes after them.", "structure": {"cell": {"a": 8.662, "c": 7.01}, "sites": [["Ba", "2a", 0, 0, 0], ["Ba", "8h", 0.2775, 0.2775, 0], ["Au", "4d", 0, 0.5, 0.25], ["O", "16n", 0, 0.2647, 0.2352]], "relaxed_in": "r²SCAN", "starting_structure": "a calculated one, made by putting other elements into a structure from the Materials Project or the Crystallography Open Database and relaxing it with the learned potential PET-OMat"}, "values": {"net_doping_per_cm3": [1e+18, 1e+19, 1e+20, 1e+21], "seebeck_coefficient_microvolt_per_K": {"300 K": [624, 426, 236, 89], "600 K": [724, 526, 330, 150], "900 K": [777, 579, 381, 191]}, "seebeck_coefficient_with_scattering_by_density_of_states_microvolt_per_K": {"300 K": [558, 361, 172, 36], "600 K": [650, 452, 256, 80], "900 K": [704, 508, 311, 124]}, "seebeck_coefficient_by_axis_microvolt_per_K": {"a": {"300 K": [633, 435, 244, 96], "600 K": [735, 537, 341, 160], "900 K": [785, 587, 390, 198]}, "c": {"300 K": [610, 413, 223, 75], "600 K": [704, 506, 310, 130], "900 K": [759, 561, 363, 175]}}, "conductivity_over_relaxation_time_1e18_per_ohm_m_s": {"300 K": [0.012, 0.12, 1.2, 11], "600 K": [0.01, 0.1, 1.0, 8.9], "900 K": [0.0079, 0.078, 0.78, 6.9]}, "conductivity_over_relaxation_time_by_axis_1e18_per_ohm_m_s": {"a": {"300 K": [0.011, 0.11, 1.1, 11], "600 K": [0.0098, 0.098, 0.98, 9.0], "900 K": [0.0079, 0.079, 0.79, 7.2]}, "c": {"300 K": [0.015, 0.15, 1.4, 11], "600 K": [0.011, 0.11, 1.1, 8.5], "900 K": [0.0077, 0.077, 0.75, 6.4]}}, "undoped_seebeck_coefficient_microvolt_per_K": {"900 K": -645}, "undoped_seebeck_coefficient_with_scattering_by_density_of_states_microvolt_per_K": {"900 K": -928}, "undoped_seebeck_coefficient_by_axis_microvolt_per_K": {"a": {"900 K": -722}, "c": {"900 K": -259}}, "undoped_conductivity_over_relaxation_time_1e18_per_ohm_m_s": {"900 K": 0.00025}, "undoped_conductivity_over_relaxation_time_by_axis_1e18_per_ohm_m_s": {"a": {"900 K": 0.00031}, "c": {"900 K": 0.00012}}, "undoped_carriers_of_each_sign_per_cm3": {"900 K": 5500000000000000.0}, "fermi_level_below_the_valence_band_top_eV": {"300 K": [-0.12, -0.06, 0.01, 0.12], "600 K": [-0.31, -0.19, -0.06, 0.08], "900 K": [-0.52, -0.34, -0.16, 0.03]}, "conductivity_mass_in_electron_masses": {"300 K": [2.4, 2.4, 2.4, 2.6], "600 K": [2.8, 2.8, 2.8, 3.2], "900 K": [3.6, 3.6, 3.6, 4.1]}, "seebeck_mass_in_electron_masses": {"300 K": [2.7, 2.8, 2.8, 3.1], "600 K": [3.0, 3.0, 3.0, 3.1], "900 K": [3.0, 3.0, 3.0, 3.0]}, "highest_power_factor_over_relaxation_time_1e10_W_per_m_K2_s": {"300 K": 9.0, "600 K": 20, "900 K": 25}, "doping_at_that_power_factor_per_cm3": {"300 K": 5e+20, "600 K": 9e+20, "900 K": 1e+21}, "seebeck_coefficient_at_that_power_factor_microvolt_per_K": {"300 K": 123, "600 K": 161, "900 K": 191}, "gap_of_these_bands_eV": 1.67}, "ground_state": {"method": "r²SCAN", "program": "dft", "energy_above_hull_meV_per_atom": 0, "magnetic_order": "none"}, "notes_on_the_results": {"notes": ["The bands have a gap of 1.67 eV, against a gap of 1.67 eV without spin–orbit coupling.", "Within 0.3 eV of their top, the valence bands have maxima at the zone-boundary point k = (1, 0, 0) (one valley) and at the zone-boundary point k = (1, 0, 0) (one valley, 0.05 eV lower). Here k is in the reciprocal axes of the conventional cell. Valleys with a barrier of under 15 meV between them count as one.", "The undoped values hang on the gap, and the coefficient above all on the assumption that electrons and holes have the same relaxation time. At 900 K they hold only for a perfect crystal, since a real one's defects can outnumber so few carriers. At 900 K the coefficient can be tens of μV/K off, since the sums count no state over 18 kT from the Fermi level. At 300 and 600 K the gap is too wide for the sums to give them.", "The highest power factor is sought among the dopings of 10¹⁷ to 10²¹ per cm³ that give the coefficient the carriers' own sign, and leave the Fermi level within 0.5 eV of the gap. At 900 K it is still rising at one of those limits."]}, "run_times": {"this_property": ["r²SCAN+SOC single point with band energies, 3 runs (15 atoms, 32 k-points): from 11 s (bands at 20 k-points) to 20 s (bands at 48 k-points) on 16 vCPUs (AMD EPYC), summing to 47 s.", "BoltzTraP2, band interpolation and Boltzmann transport (15 atoms, 12 bands, 67 irreducible k-points): 5 s on 4 vCPUs (AMD EPYC).", "BoltzTraP2, band interpolation and search for valleys (15 atoms, 12 bands, 67 irreducible k-points): 3 s on 4 vCPUs (AMD EPYC).", "Together these used 13 vCPU-minutes."]}}